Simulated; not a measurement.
{"subject": "A step of wet etching: the Si–N bond of SiH(OH)₂–NHSiH₃, attacked in water by HF₂⁻, with 3 further water molecules", "context": "The cluster is a free molecule that stands for one site of silicon nitride, with no lattice to hold it. The etchant is met in buffered and dilute HF. Clusters and etchants are crossed systematically, so this needn't be a workable etch, and one step's rate isn't a film's etch rate.", "cluster_smiles": "O[SiH:1](O)[NH:2][SiH3]", "etchant_smiles": "[F-:3].F", "numbered_atoms": "1 is the centre, 2 leaves it, and 3 or an atom like it attacks. Protons on N, O, S and halogens are free to move, so the names are of the starting forms.", "total_charge": -1, "method": {"search": "A learned potential (OrbMol-v2), with a correction for the solvent that we fitted to DFT, searched at random for the complexes, intermediates and saddles, with protons passing directly or by way of the other molecules. It kept only paths on which the named etchant breaks the named bond, though a water may bind the centre too, and which leave the cluster's other bonds whole. So an attack by another of the molecules, on another bond or on a capping group may be faster. Most of that search ran on a quicker network that we taught to copy the potential, which then refined the lowest. All structures are closed shells, so no path by way of radicals, or of the solid's own electrons and holes, was searched.", "structures_and_vibrations": "B3LYP-D4 in PySCF, in a C-PCM continuum of water with SMD's radii (but at least 2 Å for metals), then converged the lowest candidates, followed each saddle downhill to both its ends by relaxations in short steps, and gave the vibrations, by differences of its forces. Its basis is def2-SVP on H to F, and def2-TZVP on heavier atoms without the main groups' f functions, with diffuse functions on N, chalcogens and halogens. Every structure, vibration and energy here is from DFT or beyond. ", "energies": "Final energies are single points by PySCF, in the def2-TZVPD basis with density fitting, in SMD's continuum of water at 25 °C, with SMD18's radii for Br and I and at least 2 Å for each metal. Elements past Kr have def2's scalar-relativistic core potentials, and there is no other relativity, no spin–orbit coupling and no counterpoise correction. The second continuum is C-PCM, with 1.2 times the van der Waals radii (1.32 Å for H, and at least 2.4 Å for metals) and no surface tensions. The values in a vacuum are on the same structures. There most ions with two or more negative charges don't bind their last electrons, which only the basis holds in. CCSD(T) is a composite estimate of its basis limit in a vacuum, with ωB97M-V's solvation energy added: Hartree–Fock in quadruple zeta, MP2's correlation extrapolated from triple and quadruple zeta (both by PySCF), and Psi4's DLPNO-CCSD(T) less its local MP2 in triple zeta, with its normal cut-offs, but for a tight one on pairs and looser ones on triples. The bases are jun-cc-pV(n+d)Z for H, B to F and Al to Cl, cc-pwCVnZ for the d block, and aug-cc-pwCVnZ less its highest diffuse shell for the heavier p block, with core potentials from Cu on. The d block's outer cores and the heavier p block's d shells are correlated, and other cores are frozen. On 14 small reactions of ours, the local approximation was 0.014 eV (0.6% of their mean size) from canonical CCSD(T) on average, and at most 0.04 eV (3%), and bound every complex a little too weakly.", "charges_and_bond_orders": "Charges, Wiberg's bond orders (both in intrinsic atomic orbitals) and frontier levels are ωB97M-V's in SMD. Atoms are numbered by their lines in that point's own structure, and angles are in degrees.", "free_energies": "A free energy adds to each method's energy the zero-point and thermal terms of a rigid rotor and harmonic oscillator, with Grimme's free-rotor entropy for soft modes, at 1 mol/L. Each state is the lowest arrangement that was found for it, with no symmetry number or entropy of conformers, so values are for one bond. Changes of conformer and of hydrogen bonds, the moves of protons away from an intermediate's centre or within the reactants' and products' complexes, and a metal's uptake of water are all taken to be fast.", "barriers_and_rates": "The barrier is the largest rise in free energy along the path, from the separate reactants, their complex, or any intermediate that is reached before that rise's top. B3LYP-D4, with estimated thermal terms, judges which minima off the path are so reached. But where such a minimum seemed deep enough to raise the barrier, and its way in lay within about 30 kJ/mol of that top, ωB97M-V at 25 °C settles it for all methods. Every method's barrier is along the path that is lowest by ωB97M-V, which needn't be its own lowest. Rates are Eyring's, with no tunnelling or recrossing. The continuum is that of pure water at 25 °C at every temperature, which is a rough stand-in for a hot or concentrated bath, and its own entropy is counted in the energy. Bringing molecules together costs a gas's entropy here, so a barrier from the separate reactants probably grows too fast with temperature, by roughly 15 kJ/mol in 100 K, and these rates give no reliable activation energy."}, "known_errors": "These calculations missed their check against measurements, in every method. On 31 measured rates of molecules in water, ωB97M-V's barriers are 13 kJ/mol (17%) off on average, which is over a hundredfold in rate. It orders 49 of 53 clearly different pairs of molecules' rates rightly, but its differences are about as far off as the measured ones are large. Against 19 etch rates of Si, Ge and their compounds, each taken as one site's barrier, it's 27 kJ/mol (30%) off, and orders only 16 of 21 clear pairs rightly, so it doesn't predict selectivities. Its 22 activation energies are 30 kJ/mol (51%) too low on average. No molecule tested an oxidation, fluoride's attack on Si, or any bond of Si or Ge but Si–O, and nothing tested HfO₂, ZrO₂, a low-k film or any III–V compound but AlN. For Si–N bonds, ωB97M-V's barriers are 38 kJ/mol (40%) too low on average against six etch rates of silicon nitride, and they wrongly make it faster than silica in dilute HF. In our own tests, three new searches in place of the one, with an earlier and less thorough way of following them up, moved 102 barriers by 4 kJ/mol (6%) on average, 13 of them by over 10, and by at most 26. Converging and vibrating the structures again in a triple-zeta basis on every atom moved 21 smaller cases' barriers by 1.2 kJ/mol (1.4%) on average, and by at most 4. The forces leave out the grid's response. Adding it, on a finer grid, moved 34 structures' free energies by 0.3 kJ/mol on average (0.4% of a typical barrier), and by at most 3.", "separate_reactants": {"about": "The zero of every level is the cluster alone at 1 mol/L, and the etchant together with its waters at 1 mol/L, each in the continuum. The etchant's waters are arranged as in a further search, for forms with fewer hydrogen bonds, whose softer vibrations lower the free energy. ", "cluster": {"centre": "Si2", "centre's_charge": 1.65, "centre's_neighbours": [{"atoms": "Si2–N4", "group": "NH(Si), which leaves", "length_ang": 1.708, "bond_order": 0.79, "charge": -1.21, "hydrogen_bonds_accepted": 0}, {"atoms": "Si2–O1", "group": "OH", "length_ang": 1.649, "bond_order": 0.76, "charge": -0.91, "hydrogen_bonds_accepted": 0, "angle_from_the_leaving_atom": 112}, {"atoms": "Si2–O3", "group": "OH", "length_ang": 1.65, "bond_order": 0.73, "charge": -0.92, "hydrogen_bonds_accepted": 0, "angle_from_the_leaving_atom": 103}, {"atoms": "Si2–H7", "group": "H", "length_ang": 1.475, "bond_order": 0.84, "charge": -0.22, "angle_from_the_leaving_atom": 116}], "highest_filled_eV": -9.888, "lowest_empty_eV": 0.871}, "etchant_with_its_waters": {"molecules": "HF₂⁻ + 3 H₂O", "highest_filled_eV": -11.33, "imaginary_modes_counted_as_real_per_cm": ["52i"]}}, "mechanism": "associative: the centre takes a new group, and the bond breaks afterwards", "lowest_path_found": [{"point": "the reactants' complex", "molecules": "Si₂H₇NO₂ + HF₂⁻ + 3 H₂O", "free_energy_at_25_C_kJ_per_mol": {"ωB97M-V": 24.5, "PBE0-D3(BJ)": 17.0, "r²SCAN-D4": 13.8, "LC-ωPBE-D3(BJ)": 28.0, "CCSD(T)": 29.5, "ωB97M-V in C-PCM": 20.8}, "energy_without_thermal_terms_by_ωB97M-V_kJ_per_mol": -57.3, "centre": "Si2", "centre's_charge": 1.62, "centre's_neighbours": [{"atoms": "Si2–N4", "group": "NH(Si), which leaves", "length_ang": 1.737, "bond_order": 0.72, "charge": -1.2, "hydrogen_bonds_accepted": 1}, {"atoms": "Si2–O1", "group": "OH", "length_ang": 1.64, "bond_order": 0.77, "charge": -0.94, "hydrogen_bonds_accepted": 0, "angle_from_the_leaving_atom": 107}, {"atoms": "Si2–O3", "group": "OH", "length_ang": 1.639, "bond_order": 0.79, "charge": -0.93, "hydrogen_bonds_accepted": 0, "angle_from_the_leaving_atom": 110}, {"atoms": "Si2–H12", "group": "H", "length_ang": 1.475, "bond_order": 0.85, "charge": -0.21, "angle_from_the_leaving_atom": 112}]}, {"point": "saddle 1", "what": "Between the two ends of its descents, Si2–F7 forms.", "unstable_mode_per_cm": "78i", "that_mode_mostly_changes": ["Si2–F7"], "free_energy_at_25_C_kJ_per_mol": {"ωB97M-V": 54.5, "PBE0-D3(BJ)": 56.5, "r²SCAN-D4": 46.1, "LC-ωPBE-D3(BJ)": 60.2, "CCSD(T)": 63.9, "ωB97M-V in C-PCM": 56.3}, "energy_without_thermal_terms_by_ωB97M-V_kJ_per_mol": -27.9, "centre": "Si2", "centre's_charge": 1.61, "centre's_neighbours": [{"atoms": "Si2–N4", "group": "NH(Si), which leaves", "length_ang": 1.738, "bond_order": 0.73, "charge": -1.18, "hydrogen_bonds_accepted": 1}, {"atoms": "Si2–O1", "group": "OH", "length_ang": 1.663, "bond_order": 0.72, "charge": -0.92, "hydrogen_bonds_accepted": 0, "angle_from_the_leaving_atom": 116}, {"atoms": "Si2–O3", "group": "OH", "length_ang": 1.679, "bond_order": 0.7, "charge": -0.93, "hydrogen_bonds_accepted": 0, "angle_from_the_leaving_atom": 104}, {"atoms": "Si2–F7", "group": "F", "length_ang": 2.328, "bond_order": 0.15, "charge": -0.66, "hydrogen_bonds_accepted": 2, "angle_from_the_leaving_atom": 79}, {"atoms": "Si2–H12", "group": "H", "length_ang": 1.467, "bond_order": 0.83, "charge": -0.23, "angle_from_the_leaving_atom": 117}]}, {"point": "intermediate 1", "what": "an adduct", "molecules": "Si₂H₇NO₂F⁻ + HF + 3 H₂O", "free_energy_at_25_C_kJ_per_mol": {"ωB97M-V": 40.8, "PBE0-D3(BJ)": 39.5, "r²SCAN-D4": 32.7, "LC-ωPBE-D3(BJ)": 44.7, "CCSD(T)": 46.7, "ωB97M-V in C-PCM": 32.5}, "energy_without_thermal_terms_by_ωB97M-V_kJ_per_mol": -44.7, "centre": "Si2", "centre's_charge": 1.62, "centre's_neighbours": [{"atoms": "Si2–N4", "group": "NH(Si), which leaves", "length_ang": 1.76, "bond_order": 0.71, "charge": -1.18, "hydrogen_bonds_accepted": 1}, {"atoms": "Si2–O1", "group": "OH", "length_ang": 1.818, "bond_order": 0.49, "charge": -0.83, "hydrogen_bonds_accepted": 1, "angle_from_the_leaving_atom": 90}, {"atoms": "Si2–O3", "group": "OH", "length_ang": 1.703, "bond_order": 0.67, "charge": -0.88, "hydrogen_bonds_accepted": 1, "angle_from_the_leaving_atom": 120}, {"atoms": "Si2–F6", "group": "F", "length_ang": 1.735, "bond_order": 0.47, "charge": -0.67, "hydrogen_bonds_accepted": 0, "angle_from_the_leaving_atom": 91}, {"atoms": "Si2–H12", "group": "H", "length_ang": 1.484, "bond_order": 0.82, "charge": -0.25, "angle_from_the_leaving_atom": 121}]}, {"point": "saddle 2", "what": "Between the two ends of its descents, H18 moves from F7 to O10 and H23 moves from O10 to N4.", "unstable_mode_per_cm": "852i", "that_mode_mostly_changes": ["N4–H23", "O10–H23"], "free_energy_at_25_C_kJ_per_mol": {"ωB97M-V": 66.0, "PBE0-D3(BJ)": 59.7, "r²SCAN-D4": 45.7, "LC-ωPBE-D3(BJ)": 68.1, "CCSD(T)": 77.9, "ωB97M-V in C-PCM": 64.6}, "energy_without_thermal_terms_by_ωB97M-V_kJ_per_mol": -21.8, "centre": "Si2", "centre's_charge": 1.62, "centre's_neighbours": [{"atoms": "Si2–N4", "group": "NH(Si), which leaves", "length_ang": 1.828, "bond_order": 0.59, "charge": -1.09, "hydrogen_bonds_accepted": 1}, {"atoms": "Si2–O1", "group": "OH", "length_ang": 1.75, "bond_order": 0.59, "charge": -0.97, "hydrogen_bonds_accepted": 0, "angle_from_the_leaving_atom": 91}, {"atoms": "Si2–O3", "group": "OH", "length_ang": 1.692, "bond_order": 0.69, "charge": -0.89, "hydrogen_bonds_accepted": 1, "angle_from_the_leaving_atom": 116}, {"atoms": "Si2–F6", "group": "F", "length_ang": 1.756, "bond_order": 0.45, "charge": -0.69, "hydrogen_bonds_accepted": 0, "angle_from_the_leaving_atom": 88}, {"atoms": "Si2–H12", "group": "H", "length_ang": 1.486, "bond_order": 0.82, "charge": -0.24, "angle_from_the_leaving_atom": 121}], "other_changing_bonds": [{"atoms": "N4–H23", "length_ang": 1.364, "bond_order": 0.37}, {"atoms": "F7–H18", "length_ang": 1.401, "bond_order": 0.22}, {"atoms": "O10–H18", "length_ang": 1.047, "bond_order": 0.62}, {"atoms": "O10–H23", "length_ang": 1.17, "bond_order": 0.47}]}, {"point": "intermediate 2", "what": "an adduct", "molecules": "Si₂H₈NO₂F + F⁻ + 3 H₂O", "free_energy_at_25_C_kJ_per_mol": {"ωB97M-V": 6.1, "PBE0-D3(BJ)": 7.9, "r²SCAN-D4": -1.4, "LC-ωPBE-D3(BJ)": 10.7, "CCSD(T)": 12.3, "ωB97M-V in C-PCM": 7.3}, "energy_without_thermal_terms_by_ωB97M-V_kJ_per_mol": -84.3, "centre": "Si2", "centre's_charge": 1.66, "centre's_neighbours": [{"atoms": "Si2–N4", "group": "NH₂(Si), which leaves", "length_ang": 2.061, "bond_order": 0.38, "charge": -0.95, "hydrogen_bonds_accepted": 0}, {"atoms": "Si2–O1", "group": "OH", "length_ang": 1.685, "bond_order": 0.67, "charge": -0.89, "hydrogen_bonds_accepted": 1, "angle_from_the_leaving_atom": 84}, {"atoms": "Si2–O3", "group": "OH", "length_ang": 1.646, "bond_order": 0.77, "charge": -0.95, "hydrogen_bonds_accepted": 0, "angle_from_the_leaving_atom": 92}, {"atoms": "Si2–F7", "group": "F", "length_ang": 1.706, "bond_order": 0.5, "charge": -0.66, "hydrogen_bonds_accepted": 0, "angle_from_the_leaving_atom": 175}, {"atoms": "Si2–H12", "group": "H", "length_ang": 1.478, "bond_order": 0.81, "charge": -0.26, "angle_from_the_leaving_atom": 86}]}, {"point": "saddle 3", "what": "Between the two ends of its descents, Si2–N4 breaks.", "unstable_mode_per_cm": "115i", "that_mode_mostly_changes": ["Si2–N4"], "free_energy_at_25_C_kJ_per_mol": {"ωB97M-V": -7.7, "PBE0-D3(BJ)": -1.7, "r²SCAN-D4": -13.4, "LC-ωPBE-D3(BJ)": 0.8, "CCSD(T)": -3.8, "ωB97M-V in C-PCM": -4.2}, "energy_without_thermal_terms_by_ωB97M-V_kJ_per_mol": -72.1, "note": "By ωB97M-V, with the thermal terms, it lies under a neighbouring minimum, and so is no barrier from that side.", "centre": "Si2", "centre's_charge": 1.73, "centre's_neighbours": [{"atoms": "Si2–N4", "group": "NH₂(Si), which leaves", "length_ang": 2.886, "bond_order": 0.08, "charge": -1.01, "hydrogen_bonds_accepted": 0}, {"atoms": "Si2–O1", "group": "OH", "length_ang": 1.645, "bond_order": 0.72, "charge": -0.89, "hydrogen_bonds_accepted": 1, "angle_from_the_leaving_atom": 80}, {"atoms": "Si2–O3", "group": "OH", "length_ang": 1.615, "bond_order": 0.82, "charge": -0.94, "hydrogen_bonds_accepted": 0, "angle_from_the_leaving_atom": 80}, {"atoms": "Si2–F7", "group": "F", "length_ang": 1.635, "bond_order": 0.59, "charge": -0.61, "hydrogen_bonds_accepted": 0, "angle_from_the_leaving_atom": 173}, {"atoms": "Si2–H12", "group": "H", "length_ang": 1.463, "bond_order": 0.83, "charge": -0.23, "angle_from_the_leaving_atom": 71}], "other_imaginary_modes_counted_as_real_per_cm": ["53i"]}, {"point": "the products' complex", "molecules": "SiH₃O₂F + SiH₅N + F⁻ + 3 H₂O", "free_energy_at_25_C_kJ_per_mol": {"ωB97M-V": -13.7, "PBE0-D3(BJ)": -18.1, "r²SCAN-D4": -28.0, "LC-ωPBE-D3(BJ)": -6.7, "CCSD(T)": -8.5, "ωB97M-V in C-PCM": -18.7}, "energy_without_thermal_terms_by_ωB97M-V_kJ_per_mol": -91.9, "centre": "Si2", "centre's_charge": 1.71, "centre's_neighbours": [{"atoms": "Si2–N4", "group": "NH₂(Si), which leaves", "length_ang": 4.256, "bond_order": 0, "charge": -1.02, "hydrogen_bonds_accepted": 1}, {"atoms": "Si2–O1", "group": "OH", "length_ang": 1.62, "bond_order": 0.82, "charge": -0.95, "hydrogen_bonds_accepted": 0}, {"atoms": "Si2–O3", "group": "OH", "length_ang": 1.616, "bond_order": 0.83, "charge": -0.96, "hydrogen_bonds_accepted": 0}, {"atoms": "Si2–F7", "group": "F", "length_ang": 1.632, "bond_order": 0.59, "charge": -0.59, "hydrogen_bonds_accepted": 0}, {"atoms": "Si2–H12", "group": "H", "length_ang": 1.467, "bond_order": 0.86, "charge": -0.21}]}], "barrier": {"at_25_C_kJ_per_mol": {"ωB97M-V": 66.0, "PBE0-D3(BJ)": 59.7, "r²SCAN-D4": 46.1, "LC-ωPBE-D3(BJ)": 68.1, "CCSD(T)": 77.9, "ωB97M-V in C-PCM": 64.6}, "range_over_the_methods_kJ_per_mol": 31.8, "that_range_as_percent_of_ωB97M-V's_barrier": 48, "by_ωB97M-V_it_runs": "from the separate reactants to saddle 2", "its_parts_by_ωB97M-V_kJ_per_mol": {"energy_in_a_vacuum": -53.8, "the_continuum": 32.0, "zero_point_energy": 17.7, "thermal_enthalpy": -12.0, "minus_T_times_entropy": 82.2}, "the_same_rise_by_the_structures'_B3LYP-D4_kJ_per_mol": 70.4}, "rates": [{"celsius": 25, "barrier_by_ωB97M-V_kJ_per_mol": 66.0, "log10_of_the_rate_per_second_with_1_mol_per_L_of_etchant": {"ωB97M-V": 1.2, "PBE0-D3(BJ)": 2.3, "r²SCAN-D4": 4.7, "LC-ωPBE-D3(BJ)": 0.9, "CCSD(T)": -0.9, "ωB97M-V in C-PCM": 1.5}, "log10_of_the_dilute_rate_constant_from_the_separate_reactants_by_ωB97M-V_L_per_mol_s": 1.2}, {"celsius": 80, "barrier_by_ωB97M-V_kJ_per_mol": 80.0, "log10_of_the_rate_per_second_with_1_mol_per_L_of_etchant": {"ωB97M-V": 1.0, "PBE0-D3(BJ)": 2.0, "r²SCAN-D4": 4.0, "LC-ωPBE-D3(BJ)": 0.7, "CCSD(T)": -0.7, "ωB97M-V in C-PCM": 1.3}}], "another_path": {"mechanism": "associative: the centre takes a new group, and the bond breaks afterwards", "points": ["the reactants' complex", {"point": "saddle 4", "what": "Between the two ends of its descents, Si2–F7 forms.", "unstable_mode_per_cm": "142i", "that_mode_mostly_changes": ["Si2–F7"], "free_energy_at_25_C_kJ_per_mol": {"ωB97M-V": 73.0, "PBE0-D3(BJ)": 72.6, "r²SCAN-D4": 61.9, "LC-ωPBE-D3(BJ)": 76.1, "CCSD(T)": 83.7, "ωB97M-V in C-PCM": 74.9}, "energy_without_thermal_terms_by_ωB97M-V_kJ_per_mol": -15.1, "centre": "Si2", "centre's_charge": 1.63, "centre's_neighbours": [{"atoms": "Si2–N4", "group": "NH₂(Si), which leaves", "length_ang": 1.834, "bond_order": 0.56, "charge": -0.99, "hydrogen_bonds_accepted": 0}, {"atoms": "Si2–O1", "group": "OH", "length_ang": 1.629, "bond_order": 0.81, "charge": -0.91, "hydrogen_bonds_accepted": 0, "angle_from_the_leaving_atom": 113}, {"atoms": "Si2–O3", "group": "OH", "length_ang": 1.663, "bond_order": 0.7, "charge": -0.95, "hydrogen_bonds_accepted": 0, "angle_from_the_leaving_atom": 99}, {"atoms": "Si2–F7", "group": "F", "length_ang": 2.336, "bond_order": 0.17, "charge": -0.7, "hydrogen_bonds_accepted": 2, "angle_from_the_leaving_atom": 76}, {"atoms": "Si2–H12", "group": "H", "length_ang": 1.463, "bond_order": 0.85, "charge": -0.2, "angle_from_the_leaving_atom": 114}]}, "intermediate 2", "saddle 3", "the products' complex"], "barrier_at_25_C_kJ_per_mol": {"ωB97M-V": 73.0, "PBE0-D3(BJ)": 72.6, "r²SCAN-D4": 61.9, "LC-ωPBE-D3(BJ)": 76.1, "CCSD(T)": 83.7, "ωB97M-V in C-PCM": 74.9}}, "net_reaction": {"about": "That bond's reaction with the neutral reagent, between separate molecules in the continuum with no explicit water, each at 1 mol/L but for water, which is pure. Against eight measured equilibria, ωB97M-V's net reactions are 28 kJ/mol (109%) too favourable for the four in which HF replaces a borate's OH, and 6 (47%) off on average for the rest. Against the NBS tables (Wagman et al., J. Phys. Chem. Ref. Data 11, Suppl. 2, 1982), ωB97M-V in SMD hydrates a lone HF 14 kJ/mol (43%) too weakly, and a water 4 kJ/mol (16%) too strongly, which by itself makes the side with HF too high.", "smiles": "F + O[SiH](O)N[SiH3] >> N[SiH3] + O[SiH](O)F", "free_energy_at_25_C_kJ_per_mol": {"ωB97M-V": -73.5, "PBE0-D3(BJ)": -69.2, "r²SCAN-D4": -76.9, "LC-ωPBE-D3(BJ)": -69.1, "CCSD(T)": -72.3, "ωB97M-V in C-PCM": -74.9}, "energy_without_thermal_terms_by_ωB97M-V_kJ_per_mol": -65.8}, "other_saddles_or_held_points": {"about": "These are the structures' own B3LYP-D4 energies, with no thermal terms, above the reactants' complex. None is on the paths above.", "list": [{"between": ["the products' complex", "intermediate 1"], "is_a_saddle": true, "energy_kJ_per_mol": 75.6, "changing_bonds_ang": ["Si–N 1.93", "N–H 1.44", "F–H 1.12", "O–H 1.23", "O–H 1.12"]}]}, "starts_in_the_search": 9024, "series": ["Si(OH)₂R–NHSiH₃, in which what changes is the group R on the centre", "SiH(OH)₂–NHSiH₃ with each etchant"], "structures_ang": {"the separate cluster": ["O 0.982 -0.563 -2.240", "Si -0.048 -0.750 -0.965", "O -1.412 0.172 -1.075", "N 0.648 -0.229 0.505", "Si -0.038 0.747 1.766", "H 1.426 0.293 -2.352", "H -0.391 -2.183 -1.034", "H -2.083 -0.057 -1.736", "H 1.610 -0.528 0.670", "H -1.376 0.244 2.165", "H -0.198 2.170 1.367", "H 0.881 0.684 2.928"], "the reactants' complex": ["O -1.110 -1.481 1.289", "Si -0.807 -1.934 -0.257", "O -1.715 -1.140 -1.366", "N 0.883 -1.656 -0.546", "Si 2.153 -1.835 0.638", "F -1.706 1.483 -1.128", "F -3.064 2.988 -2.325", "O 1.280 2.159 1.455", "O -1.340 1.183 1.548", "O 0.993 1.283 -1.139", "H -1.173 -0.499 1.469", "H -1.173 -3.357 -0.381", "H -1.732 -0.147 -1.343", "H 1.183 -1.887 -1.498", "H 2.102 -3.143 1.345", "H 3.449 -1.724 -0.072", "H 2.053 -0.767 1.660", "H 1.876 1.542 1.906", "H 0.031 1.475 -1.222", "H 1.285 1.867 0.509", "H -0.429 1.547 1.648", "H -1.568 1.387 0.613", "H 1.013 0.313 -0.990", "H -2.483 2.343 -1.812"], "saddle 1": ["O -1.271 -2.404 -0.248", "Si -0.479 -1.160 -1.016", "O -0.556 -1.656 -2.618", "N 1.227 -1.039 -0.706", "Si 2.035 -1.208 0.830", "F -2.174 3.059 0.675", "F -0.481 -0.389 1.180", "O 1.628 1.819 -1.214", "O 0.003 2.125 0.972", "O -3.012 0.446 1.561", "H -1.305 -2.268 0.712", "H -1.221 0.101 -1.126", "H -0.177 -2.520 -2.836", "H 1.787 -1.390 -1.486", "H 1.467 -2.253 1.715", "H 3.419 -1.645 0.484", "H 2.172 0.062 1.579", "H 1.533 0.839 -1.139", "H -2.920 1.371 1.270", "H 1.223 2.044 -2.066", "H 0.568 2.170 0.160", "H -1.204 2.674 0.776", "H -2.104 0.080 1.442", "H -0.158 1.142 1.099"], "intermediate 1": ["O -1.435 -0.039 0.878", "Si -0.974 0.973 -0.561", "O -1.014 -0.377 -1.598", "N 0.526 1.428 0.240", "Si 0.705 1.572 1.962", "F -0.561 1.937 -1.943", "F -3.667 -0.324 1.634", "O 2.172 -0.927 -0.313", "O 1.225 -1.149 -2.948", "O 0.205 -2.286 1.075", "H -0.906 -0.860 1.021", "H -2.220 1.754 -0.364", "H -1.276 -1.198 -1.158", "H 1.079 2.107 -0.284", "H 1.906 2.419 2.198", "H -0.446 2.226 2.638", "H 0.941 0.266 2.626", "H -2.678 -0.200 1.290", "H 1.995 -1.073 -1.270", "H 1.691 -0.086 -0.126", "H 1.535 -0.433 -3.523", "H 0.380 -0.815 -2.555", "H -0.140 -3.009 0.529", "H 0.956 -1.907 0.553"], "saddle 2": ["O -0.841 1.301 1.088", "Si -1.050 -0.435 1.164", "O -1.745 -0.596 -0.370", "N 0.759 -0.681 1.246", "Si 1.681 0.339 2.358", "F -1.231 -2.173 1.345", "F 0.544 2.065 -1.263", "O -1.905 1.657 -2.010", "O -0.224 -1.758 -2.298", "O 1.565 -0.148 -1.096", "H -0.343 1.644 0.318", "H -1.858 -0.274 2.401", "H -1.867 0.240 -0.876", "H 0.987 -1.670 1.386", "H 2.900 -0.421 2.731", "H 2.085 1.594 1.687", "H 0.920 0.652 3.590", "H 1.169 0.811 -1.238", "H -1.923 1.347 -2.927", "H -0.948 1.867 -1.821", "H -0.071 -2.703 -2.144", "H -0.860 -1.474 -1.592", "H 1.227 -0.418 -0.009", "H 1.030 -0.765 -1.669"], "intermediate 2": ["O 1.423 1.700 0.780", "Si 1.847 0.528 -0.355", "O 1.138 0.540 -1.841", "N 0.270 -0.518 0.461", "Si 0.342 -0.762 2.230", "F -1.098 -0.597 -2.441", "F 3.204 1.411 -0.891", "O -0.284 -2.829 -1.402", "O -2.516 0.652 -0.700", "O -1.220 2.725 0.660", "H 2.033 2.453 0.808", "H 2.679 -0.620 0.062", "H 0.264 0.097 -2.029", "H -0.612 -0.042 0.220", "H 1.761 -0.858 2.633", "H -0.355 -2.025 2.566", "H -0.328 0.378 2.885", "H -2.023 0.140 -1.407", "H -0.668 -2.027 -1.856", "H -1.047 -3.319 -1.062", "H -3.040 -0.005 -0.217", "H 0.217 -1.424 -0.037", "H -1.690 1.998 0.196", "H -0.298 2.404 0.735"], "saddle 3": ["O 0.635 2.213 0.549", "Si 1.761 1.372 -0.306", "O 1.095 0.490 -1.483", "N 0.599 -0.762 1.251", "Si 0.445 -0.255 2.893", "F -1.131 -0.723 -1.241", "F 2.599 2.516 -1.122", "O -0.813 -3.325 -0.908", "O -2.087 1.383 0.128", "O -1.960 -0.349 -3.724", "H 0.880 3.064 0.945", "H 2.810 0.742 0.495", "H 0.235 -0.016 -1.361", "H -0.247 -0.906 0.699", "H 1.693 0.434 3.313", "H 0.215 -1.361 3.867", "H -0.702 0.678 2.986", "H -1.226 1.782 0.359", "H -0.933 -2.348 -1.021", "H -0.398 -3.417 -0.037", "H -1.827 0.579 -0.379", "H 1.272 -1.497 1.033", "H -1.271 0.190 -4.139", "H -1.645 -0.485 -2.795"], "the products' complex": ["O -1.422 0.184 -2.018", "Si 0.073 0.654 -2.428", "O 1.163 -0.521 -2.628", "N -0.433 0.860 1.793", "Si -0.991 2.471 1.443", "F 1.824 -2.029 -0.759", "F 0.621 1.653 -1.260", "O -1.886 -0.993 0.273", "O 2.328 -0.164 1.006", "O -0.284 -3.222 0.139", "H -1.610 -0.290 -1.145", "H -0.008 1.448 -3.659", "H 1.428 -1.153 -1.870", "H -0.471 0.604 2.781", "H -1.877 2.878 2.563", "H 0.107 3.465 1.315", "H -1.781 2.499 0.189", "H 2.165 -0.876 0.332", "H -1.342 -1.819 0.276", "H -1.407 -0.365 0.882", "H 2.812 0.523 0.527", "H 0.493 0.590 1.434", "H -0.063 -3.600 1.003", "H 0.560 -2.797 -0.187"], "saddle 4": ["O -2.151 0.560 -0.976", "Si -0.847 0.685 -0.008", "O -1.562 0.551 1.487", "N 0.163 -0.846 0.028", "Si -0.565 -2.337 0.756", "F 2.194 -0.031 1.397", "F 0.393 0.765 -1.986", "O -1.522 0.600 -3.650", "O 2.847 1.189 -0.939", "O 0.554 0.789 3.244", "H -2.037 0.593 -1.956", "H -0.057 1.915 0.059", "H -0.922 0.663 2.234", "H 1.055 -0.583 0.590", "H -0.453 -2.213 2.220", "H -1.968 -2.439 0.310", "H 0.238 -3.469 0.250", "H 1.977 1.071 -1.388", "H -1.687 1.451 -4.083", "H -0.652 0.708 -3.169", "H 2.707 0.784 -0.052", "H 0.499 -1.007 -0.932", "H 0.539 0.130 3.954", "H 1.255 0.472 2.607"]}, "run_times": ["search by a learned potential (OrbMol-v2) plus a model of solvation (24 atoms): 602 s on 32 vCPUs (AMD EPYC).", "convergence of saddles, with the descents to their ends, by B3LYP-D4 in C-PCM water, in PySCF, 5 runs (24 atoms): 399 to 680 s each on 8 vCPUs (AMD EPYC, Intel Xeon).", "relaxation of the lowest candidates by B3LYP-D4 in C-PCM water, in PySCF, 4 runs (24 atoms): 257 to 392 s each on 8 vCPUs (AMD EPYC).", "vibrations by B3LYP-D4 in C-PCM water, in PySCF, 8 runs (24 atoms): 498 to 822 s each on 16 vCPUs (AMD EPYC, Intel Xeon).", "search by a learned potential (OrbMol-v2) plus a model of solvation, 2 runs (12 atoms): 86 to 333 s each on 16 vCPUs (AMD EPYC).", "relaxation of the lowest candidates by B3LYP-D4 in C-PCM water, in PySCF, 5 runs (2 to 12 atoms): 12 to 125 s each on 4 vCPUs (AMD EPYC).", "vibrations by B3LYP-D4 in C-PCM water, in PySCF, 5 runs (2 to 12 atoms): 7 to 189 s each on 4 vCPUs (AMD EPYC).", "search by a learned potential (OrbMol-v2) plus a model of solvation, 3 runs (2 to 7 atoms): 11 to 138 s each on 4 vCPUs (AMD EPYC).", "def2-TZVPD single points in PySCF, in four functionals in SMD water, and in ωB97M-V also in C-PCM and a vacuum, 13 runs (2 to 24 atoms): 11 to 1,200 s each on 4 vCPUs (AMD EPYC, Intel Xeon)."]}